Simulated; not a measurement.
{"material": "amorphous SiO₂/largely crystalline HfO₂ with an oxide layer of 75% B and 25% P", "family": "dipole layers between amorphous silica and largely crystalline hafnia", "design": {"dopant": "P", "codopant": "B", "share": 75}, "added_cations_1e14_per_cm2": {"B": 5.44, "P": 1.81}, "method": "Learned potentials made this structure. NEP89 quenched the two films, and PET-MAD relaxed them, and then, with every mass set to 25 u, melted the middle of the stack at 5000 K, held it at 3200 K for 4.5 ps, cooled it to 1400 K in 9 ps and then to 100 K, and relaxed it. r²SCAN at 500 eV (PAW, Γ point, dipole correction) then relaxed it for up to 12 steps, towards 0.12 eV/Å. Atoms tagged 0 stayed where the potentials put them, and those tagged 2 moved as one body. The undoped stacks' and crystalline oxides' values were calculated beforehand in the DFT code, with the same PAW files. A threshold shift is the vacuum step of a blank, which is the same stack with a layer of HfO₂, less this stack's. In trials with P alone, no chain of bonds joined the silica to the hafnia in 3 of 16 cells. The shift of such a cell is that of two separate faces with the oxide between them, and not of a bonded gate stack.", "check_against_measurements": "This method missed its check: for six elements, differences between mean shifts were 0.32 V off, where 0.25 was allowed and predicting no change gives 0.44. That supports a large change's direction, and not its size. The other quantities are unchecked. No measured shift was compared for B. No measured shift was compared for P.", "limits": "There is no silicon channel, gate metal or fixed charge, and the layer was put at the interface by hand. The potentials have no explicit long-range electrostatics. PET-MAD's energies favour large dipoles more than r²SCAN's do, so it probably exaggerates differences between layers. The slab's free faces can set its gap. The melt's height is fixed by an assumed volume for each oxide, which the added thickness mostly repeats.", "note": "This is one small glass. Its step scatters from glass to glass by 0.6 to 1.2 V, depending on the layer, so only the mean of many is a prediction. A state's shares are as the DFT code divides it among the atoms, and another division would give other shares.", "zero_of_the_shifts": "The blank only adds HfO₂ to HfO₂, which should shift nothing, yet its vacuum step lies 0.26 ± 0.05 V from that of the stack with no layer, for an unknown cause. So the zero of these shifts is unsure by about that much, and those from the blank were mostly more negative than the measured ones.", "threshold_shift_of_all_cells_V": {"mean": -0.31, "standard_error": 0.099, "cells": 124, "mean_from_the_stack_with_no_layer": -0.061}, "r2SCAN": {"vacuum_step_hafnia_less_silica_eV": 0.27, "slab_gap_eV": 3.674, "highest_filled_state_shares": {"O": 0.96, "Si": 0.0, "Hf": 0.04, "B": 0.0, "P": 0.0}, "lowest_empty_state_shares": {"O": 0.66, "Si": 0.29, "Hf": 0.04, "B": 0.01, "P": 0.0}, "threshold_shift_V": -1.84, "largest_force_left_eV_per_angstrom": 0.101, "dopants": {"B": {"effective_coordination_number": 2.97, "oxygen_bond_angstrom": 1.373, "share_of_its_oxygens_on_Si": 0.29, "share_of_its_oxygens_on_Hf": 0.59}, "P": {"effective_coordination_number": 3.97, "oxygen_bond_angstrom": 1.54, "share_of_its_oxygens_on_Si": 0.0, "share_of_its_oxygens_on_Hf": 0.88}}, "Si_O_Si_bridges": 45, "oxygens_on_one_Si": 6, "O_O_bonds": 0}, "structure_from_the_learned_potentials": {"cell_angstrom": [10.5, 10.5, 29.0], "elements": "O Si Si O O Si Si O O Si O O O O O O Si Si O O O O O Si O O O O O Si O O Si Si Si O O O O O Si O Si O O Si O Si O O O O O O Si Si Si O Si O Si O O O O O Si Si Si O O O O O O O Hf O O Hf Hf O Hf O Hf O O Hf O O O Hf O O Hf O Hf O O Hf O O O O Hf O O O Hf Hf O O O Hf O Hf O Hf O O O Hf O Hf O Hf O O O Hf O O Hf O O Hf O Hf O O O Hf O O O O B O B B P B O O O O O B O O O O O O P B", "tags": "0111011010010010000011001111000001011000110100110100011000110100110110001221211212112121121222211112112222122112222121112112211212111221221121221111111111111111111111", "positions_angstrom": [[3.617, 1.126, 7.369], [1.45, 1.788, 10.702], [8.034, 0.541, 11.921], [8.29, 0.808, 10.34], [2.63, 7.328, 5.543], [8.464, 4.965, 12.171], [0.836, 4.288, 12.202], [6.095, 4.151, 5.78], [8.277, 6.516, 12.715], [1.507, 3.139, 6.165], [9.418, 0.23, 5.996], [2.204, 8.203, 10.138], [2.141, 4.634, 5.926], [0.182, 6.115, 5.988], [5.986, 3.058, 10.267], [10.441, 2.784, 5.833], [6.279, 2.517, 5.97], [1.749, 6.162, 6.319], [7.219, 9.412, 6.848], [8.988, 1.961, 7.919], [2.598, 0.162, 14.074], [9.077, 1.372, 12.828], [2.459, 2.173, 5.269], [8.832, 9.543, 6.949], [7.28, 3.904, 12.502], [4.617, 7.758, 11.227], [10.289, 8.193, 12.723], [2.361, 7.627, 12.806], [9.32, 8.074, 6.553], [2.61, 7.685, 8.638], [4.846, 8.746, 6.309], [6.202, 2.205, 7.569], [6.778, 5.261, 6.77], [8.787, 8.019, 12.126], [9.443, 6.507, 6.924], [0.278, 1.161, 9.808], [6.603, 1.283, 12.148], [1.699, 2.822, 7.76], [9.465, 6.393, 8.556], [7.808, 2.2, 5.518], [0.87, 7.015, 13.005], [6.687, 6.406, 10.077], [3.26, 8.761, 6.086], [8.826, 7.784, 10.534], [5.09, 1.649, 5.253], [9.194, 1.832, 6.294], [2.825, 1.658, 9.862], [3.101, 8.344, 11.52], [9.324, 9.931, 8.448], [8.755, 5.056, 10.592], [3.969, 6.852, 8.952], [2.619, 8.9, 7.564], [6.53, 4.688, 8.27], [1.636, 1.135, 12.163], [6.154, 2.82, 11.873], [3.077, 2.262, 8.396], [6.088, 8.315, 7.216], [6.265, 6.781, 6.725], [8.364, 6.419, 9.799], [0.838, 5.855, 11.851], [3.602, 1.123, 5.738], [4.936, 3.071, 12.922], [8.343, 5.433, 6.425], [1.749, 6.509, 7.926], [8.009, 9.439, 12.348], [5.314, 1.584, 14.793], [5.746, 3.326, 8.647], [9.346, 0.893, 9.127], [5.309, 7.268, 9.826], [5.972, 8.356, 8.848], [3.092, 10.142, 5.236], [4.138, 3.494, 8.496], [5.713, 4.695, 17.552], [0.319, 7.938, 21.741], [0.368, 9.689, 23.696], [7.566, 2.824, 15.549], [1.734, 9.687, 22.221], [4.575, 7.599, 16.072], [0.462, 0.104, 16.114], [6.983, 2.681, 22.239], [4.008, 3.506, 17.023], [5.572, 0.936, 21.751], [5.873, 4.366, 19.573], [4.311, 0.366, 19.474], [9.574, 4.432, 23.331], [2.633, 1.974, 17.614], [8.427, 9.685, 23.761], [0.309, 8.042, 19.558], [7.63, 0.26, 18.011], [8.094, 4.43, 21.952], [6.852, 2.719, 20.05], [6.983, 6.182, 22.239], [3.17, 9.686, 23.755], [8.428, 6.185, 23.761], [1.734, 2.686, 22.218], [6.708, 9.635, 20.145], [5.836, 7.928, 19.64], [5.634, 1.822, 17.54], [8.979, 4.851, 14.968], [6.986, 9.683, 22.235], [4.008, 7.707, 19.074], [5.211, 3.939, 15.188], [5.613, 2.681, 23.712], [5.567, 4.43, 21.753], [1.733, 6.188, 22.221], [2.849, 7.938, 21.937], [0.114, 4.322, 18.405], [8.097, 7.933, 21.948], [9.573, 7.934, 23.331], [1.979, 4.494, 19.261], [0.599, 2.627, 14.942], [5.568, 7.926, 21.752], [8.427, 2.68, 23.764], [9.575, 0.934, 23.33], [5.614, 6.179, 23.712], [2.244, 0.802, 15.909], [0.317, 4.436, 21.739], [6.16, 0.929, 19.406], [9.491, 6.511, 18.971], [3.22, 9.897, 11.904], [0.37, 2.687, 23.696], [7.008, 4.767, 16.008], [1.857, 3.984, 13.421], [4.316, 4.435, 23.333], [5.612, 9.683, 23.702], [3.067, 8.017, 17.425], [1.612, 6.243, 20.09], [2.851, 0.935, 21.935], [6.635, 6.161, 20.071], [4.316, 7.934, 23.333], [1.79, 2.62, 20.096], [6.331, 9.382, 15.663], [2.49, 0.873, 19.367], [2.847, 4.439, 21.937], [0.369, 6.185, 23.697], [6.712, 0.922, 16.091], [0.322, 0.941, 21.739], [4.317, 0.934, 23.332], [4.043, 3.765, 19.254], [8.255, 4.778, 17.669], [8.1, 0.933, 21.944], [9.189, 2.595, 14.368], [3.17, 2.686, 23.748], [3.17, 6.188, 23.752], [6.464, 8.007, 17.712], [2.735, 4.944, 17.419], [1.791, 3.183, 14.526], [6.867, 6.805, 15.57], [9.64, 10.385, 16.082], [8.644, 9.767, 18.079], [6.067, 7.967, 16.216], [5.095, 2.839, 14.298], [1.208, 7.834, 17.839], [2.892, 2.806, 15.235], [0.406, 6.318, 14.413], [10.186, 6.015, 16.615], [9.771, 4.059, 12.728], [10.001, 5.726, 15.284], [9.1, 9.37, 16.821], [8.793, 0.758, 15.428], [9.247, 9.29, 19.171], [1.578, 9.69, 19.993], [3.045, 9.935, 17.11], [1.128, 3.367, 10.936], [9.627, 5.395, 17.967], [2.501, 0.221, 12.743]]}, "structure_after_r2SCAN": {"cell_angstrom": [10.5, 10.5, 29.0], "elements": "O Si Si O O Si Si O O Si O O O O O O Si Si O O O O O Si O O O O O Si O O Si Si Si O O O O O Si O Si O O Si O Si O O O O O O Si Si Si O Si O Si O O O O O Si Si Si O O O O O O O Hf O O Hf Hf O Hf O Hf O O Hf O O O Hf O O Hf O Hf O O Hf O O O O Hf O O O Hf Hf O O O Hf O Hf O Hf O O O Hf O Hf O Hf O O O Hf O O Hf O O Hf O Hf O O O Hf O O O O B O B B P B O O O O O B O O O O O O P B", "tags": "0111011010010010000011001111000001011000110100110100011000110100110110001221211212112121121222211112112222122112222121112112211212111221221121221111111111111111111111", "positions_angstrom": [[3.617, 1.126, 7.369], [1.442, 1.81, 10.684], [8.045, 0.594, 11.9], [8.252, 0.834, 10.307], [2.63, 7.328, 5.543], [8.479, 5.014, 12.157], [0.855, 4.354, 12.108], [6.095, 4.151, 5.78], [8.29, 6.574, 12.665], [1.507, 3.139, 6.165], [9.418, 0.23, 5.996], [2.207, 8.221, 10.122], [2.141, 4.634, 5.926], [0.182, 6.115, 5.988], [6.01, 3.065, 10.25], [10.441, 2.784, 5.833], [6.279, 2.517, 5.97], [1.749, 6.162, 6.319], [7.219, 9.412, 6.848], [8.988, 1.961, 7.919], [2.727, 0.238, 14.008], [9.115, 1.446, 12.747], [2.459, 2.173, 5.269], [8.832, 9.543, 6.949], [7.307, 3.94, 12.485], [4.623, 7.789, 11.212], [10.307, 8.248, 12.6], [2.374, 7.686, 12.771], [9.32, 8.074, 6.553], [2.61, 7.685, 8.638], [4.846, 8.746, 6.309], [6.202, 2.205, 7.569], [6.778, 5.261, 6.77], [8.784, 8.076, 12.072], [9.443, 6.507, 6.924], [0.263, 1.156, 9.818], [6.62, 1.333, 12.16], [1.699, 2.822, 7.76], [9.465, 6.393, 8.556], [7.808, 2.2, 5.518], [0.882, 7.073, 12.906], [6.67, 6.397, 10.064], [3.26, 8.761, 6.086], [8.769, 7.832, 10.481], [5.09, 1.649, 5.253], [9.194, 1.832, 6.294], [2.818, 1.649, 9.848], [3.117, 8.395, 11.492], [9.324, 9.931, 8.448], [8.75, 5.085, 10.574], [3.969, 6.852, 8.952], [2.619, 8.9, 7.564], [6.53, 4.688, 8.27], [1.653, 1.183, 12.147], [6.172, 2.863, 11.858], [3.077, 2.262, 8.396], [6.088, 8.315, 7.216], [6.265, 6.781, 6.725], [8.347, 6.437, 9.786], [0.861, 5.919, 11.74], [3.602, 1.123, 5.738], [4.921, 3.152, 12.841], [8.343, 5.433, 6.425], [1.749, 6.509, 7.926], [8.022, 9.496, 12.321], [5.293, 1.704, 14.733], [5.746, 3.326, 8.647], [9.338, 0.894, 9.127], [5.305, 7.274, 9.826], [5.972, 8.356, 8.848], [3.092, 10.142, 5.236], [4.138, 3.494, 8.496], [5.738, 4.825, 17.431], [0.364, 8.071, 21.601], [0.413, 9.822, 23.555], [7.565, 2.934, 15.423], [1.779, 9.82, 22.08], [4.616, 7.731, 15.913], [0.503, 0.149, 15.897], [7.028, 2.814, 22.099], [4.036, 3.622, 16.928], [5.616, 1.068, 21.61], [5.908, 4.493, 19.46], [4.353, 0.497, 19.33], [9.62, 4.565, 23.191], [2.674, 2.066, 17.504], [8.472, 9.818, 23.621], [0.347, 8.172, 19.427], [7.657, 0.371, 17.871], [8.139, 4.564, 21.812], [6.89, 2.854, 19.917], [7.028, 6.315, 22.099], [3.214, 9.818, 23.615], [8.474, 6.318, 23.621], [1.779, 2.82, 22.078], [6.751, 9.755, 20.003], [5.866, 8.057, 19.506], [5.67, 1.959, 17.442], [8.987, 4.951, 14.856], [7.031, 9.816, 22.094], [4.04, 7.828, 18.937], [5.22, 4.066, 15.074], [5.658, 2.814, 23.571], [5.612, 4.563, 21.612], [1.778, 6.32, 22.08], [2.894, 8.071, 21.796], [0.154, 4.453, 18.268], [8.142, 8.066, 21.807], [9.618, 8.067, 23.19], [2.009, 4.625, 19.147], [0.619, 2.75, 14.866], [5.614, 8.059, 21.612], [8.472, 2.814, 23.624], [9.62, 1.067, 23.19], [5.658, 6.312, 23.571], [2.285, 0.879, 15.824], [0.362, 4.569, 21.599], [6.205, 1.054, 19.302], [9.515, 6.637, 18.85], [3.24, 9.955, 11.821], [0.415, 2.82, 23.556], [7.012, 4.889, 15.905], [1.884, 4.064, 13.315], [4.361, 4.568, 23.193], [5.657, 9.816, 23.562], [3.098, 8.071, 17.287], [1.657, 6.377, 19.947], [2.896, 1.068, 21.794], [6.662, 6.293, 19.927], [4.361, 8.067, 23.193], [1.833, 2.758, 19.967], [6.385, 9.501, 15.514], [2.529, 1.0, 19.288], [2.892, 4.572, 21.797], [0.414, 6.318, 23.557], [6.728, 1.045, 16.001], [0.367, 1.074, 21.599], [4.362, 1.067, 23.191], [4.074, 3.896, 19.128], [8.284, 4.885, 17.551], [8.145, 1.066, 21.804], [9.21, 2.67, 14.302], [3.215, 2.819, 23.607], [3.215, 6.321, 23.612], [6.492, 8.134, 17.572], [2.78, 5.083, 17.297], [1.816, 3.279, 14.434], [6.906, 6.922, 15.438], [9.673, 10.46, 15.942], [8.671, 9.88, 17.942], [6.106, 8.093, 16.076], [5.074, 2.949, 14.226], [1.237, 7.95, 17.709], [2.925, 2.905, 15.122], [0.421, 6.38, 14.301], [10.194, 6.142, 16.495], [9.805, 4.118, 12.658], [10.006, 5.819, 15.18], [9.133, 9.459, 16.692], [8.822, 0.871, 15.34], [9.29, 9.428, 19.037], [1.62, 9.807, 19.856], [3.082, 9.998, 16.979], [1.133, 3.4, 10.86], [9.65, 5.518, 17.849], [2.559, 0.282, 12.691]]}, "run_times": ["melt and quench of 2 cells with the learned potential PET-MAD, 64 runs (166 atoms): 1,981 to 5,864 s each on 4 vCPUs (AMD EPYC, Intel Xeon).", "r²SCAN relaxation, 127 runs (166 atoms): 99 to 917 s each on 16 vCPUs (AMD EPYC, Intel Xeon).", "HSE06 single point, 4 runs (166 atoms): 399 to 1,049 s each on 16 vCPUs (AMD EPYC, Intel Xeon)."]}